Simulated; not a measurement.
{"formula": "La3Ir2In3", "space_group": "P-62m", "property": "relaxed structure and formation energy", "method": {"name": "r²SCAN", "program": "our DFT code", "known_error": "On alloys and other crystals with few anions or none in our tests, it missed measured formation enthalpies by 0.05 eV per atom and volumes by 1.5% on average. Its competing phases and elements may have used any of our builds. Put on one zero, their energies agreed within 0.13 meV per atom in nine of ten, but about one magnetic run in fifty ended in another state."}, "notes": ["A learned potential took the relaxation's first steps, and DFT finished it. No distortion of lower symmetry was looked for, except any that an order of spins or orbitals brings, so the crystal may be unstable against one.", "The values with spin–orbit coupling rest on a further run, with no atom moved. All the others leave it out. In our tests on six compounds, our DFT code and VASP differed by 0.01 eV per atom on average in the coupling's effect on the formation energy.", "The hull is built from a list of measured and predicted phases of these elements, in the same method. Most of those were relaxed by a learned potential and then loosely by DFT, which in a few left the potential's cell as it was.", "In our tests the cohesive energies of 22 transition metals missed by 0.4 eV per atom on average, and a compound carries its elements' errors in proportion.", "The states at the Fermi level are averaged over about 0.1 eV.", "The formation energy is relative to double hcp La, fcc Ir and tetragonal In.", "Our list of phases has no other structure of this formula, so none was compared."], "values": {"formation_energy_eV_per_atom": -0.684, "energy_above_hull_meV_per_atom": 75, "cohesive_energy_eV_per_atom": 4.84, "band_gap_eV": 0.0, "states_at_fermi_level_per_eV_per_atom": 0.72, "unenhanced_sommerfeld_coefficient_mJ_per_K2_per_mol_of_atoms": 1.69, "density_g_per_cm3": 9.24, "volume_Å3_per_atom": 25.75, "magnetic_order": "none", "formation_energy_with_spin_orbit_eV_per_atom": -0.67, "band_gap_with_spin_orbit_eV": 0.0, "states_at_fermi_level_with_spin_orbit_per_eV_per_atom": 0.68, "dimensions_of_bonding": 3, "is_polar": false, "nearest_neighbours_Å": {"Ir–In": 3.02, "La–Ir": 3.06}, "neighbours": {"La": "4 Ir at 3.06 Å, 6 In (2 at 3.33 and 4 at 3.45 Å) and 6 La at 4.00 Å", "Ir": "3 In at 3.02 Å and 6 La at 3.06 Å", "In": "2 Ir at 3.02 Å, 2 In at 3.15 Å and 6 La (2 at 3.33 and 4 at 3.45 Å)"}, "lowest_mixture_of_other_formulas": [{"formula": "LaIrIn", "space_group": "Pnma", "share_of_atoms": 0.542, "formation_energy_eV_per_atom": -0.775, "structure_is_from": "Alexandria"}, {"formula": "La11Ir4In9", "space_group": "Cmmm", "share_of_atoms": 0.333, "formation_energy_eV_per_atom": -0.75, "structure_is_from": "Alexandria"}, {"formula": "La3IrIn5", "space_group": "P-62m", "share_of_atoms": 0.125, "formation_energy_eV_per_atom": -0.72, "structure_is_by_analogy": true}], "energy_above_that_mixture_meV_per_atom": 75}, "structure": {"cell": {"a": 7.711, "c": 4}, "sites": [["La", "3f", 0.419, 0, 0], ["Ir", "2d", "1/3", "2/3", 0.5], ["In", "3g", 0.7644, 0, 0.5]], "relaxed_in": "r²SCAN", "before_relaxation": {"source": "a calculated one from the Alexandria database", "space_group": "P-62m", "cell": {"a": 7.789, "c": 3.952}, "sites": [["La", "3f", 0.4201, 0, 0], ["Ir", "2d", "1/3", "2/3", 0.5], ["In", "3g", 0.7657, 0, 0.5]]}}, "notes_on_the_results": {"notes": ["No lower state came from starting with parallel or opposed spins."]}, "run_times": {"relaxation_and_ground_state": ["The learned potential PET-MAD, first guess at the structure, which DFT may not use (8 atoms): 9 s on 4 vCPUs (Intel Xeon).", "Our DFT code, r²SCAN single point, 11 runs: from 9 s (8 atoms, 225 k-points, light settings) to 29 s (16 atoms, 5×5×5 k-mesh, spin-polarised, light settings) on 4 vCPUs (AMD EPYC), summing to 3.0 min.", "Our DFT code, r²SCAN single point (16 atoms, 162 k-points, spin-polarised, light settings): 24 s on 16 vCPUs (AMD EPYC).", "Our DFT code, r²SCAN relaxation (8 atoms, 250 k-points, 5 steps): 25 s on 4 vCPUs (AMD EPYC).", "Our DFT code, r²SCAN relaxation (8 atoms, 588 k-points, 4 steps): 15 s on 16 vCPUs (AMD EPYC).", "Our DFT code, r²SCAN single point with band energies (8 atoms, 250 k-points, bands at 120 k-points): 35 s on 4 vCPUs (AMD EPYC).", "Our DFT code, r²SCAN single point with density of states (8 atoms, 112 k-points, 896-point k-mesh for the density of states): 21 s on 4 vCPUs (AMD EPYC).", "Our DFT code, r²SCAN+SOC single point with density of states (8 atoms, 112 k-points, 896-point k-mesh for the density of states): 27 s on 16 vCPUs (AMD EPYC).", "Together these used 36 vCPU-minutes."]}}